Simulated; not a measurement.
{"property": "capture of carriers at a defect's level", "host": "SiGe, ordered as zinc blende (the real alloy is random)", "formula": "SiGe", "space_group": "F-43m", "defect": "Y on a site of Si", "symbol": "Y_Si", "level": "(+1/0)", "series": ["Capture at the levels of Y_Si in SiGe, ordered as zinc blende (the real alloy is random)", "Capture at the (+1/0) level of Y_Si in SiGe, ordered as zinc blende (the real alloy is random), alone and with a neighbouring defect", "Capture at the (+1/0) level of defects on a site of Si in SiGe, ordered as zinc blende (the real alloy is random)", "Capture at the (+1/0) level of Y on a group-IV site, in several hosts"], "method": "Every value is calculated by DFT, and not measured, in our plane-wave PAW DFT code. Each is under its method's name: the screened hybrid HSE06; DD-r²SCAN, which is r²SCAN with a share of 1/ε∞ = 0.081 of unscreened exact exchange; the middle-range hybrid HISS; or plain r²SCAN, whose gap is too narrow. The cell has 216 sites, on r²SCAN's lattice, with a shifted 2×2×2 k-mesh and smooth cutoffs centred on 360 eV (HSE06 and HISS) and 390 eV (DD-r²SCAN and r²SCAN). The defect's runs and the band edges take large frozen cores for Ge. Each charge's start came from a search of many sites, shapes and spins in r²SCAN and HSE06. HSE06 relaxed those starts. To find two states that a downhill path joins, one charge's structure is then given the other charge and relaxed. Each method relaxed both states at those spins, and followed each along the line through the minima, with closed shells kept unpolarised. Lower electronic states were searched for at both minima's structures, and not at the other points. The points take a looser SCF tolerance than the default, which moved a test's energy by under 0.2 meV. Where the carrier leaves its orbital on the defect, the difference of the two curves is extended as a straight line. Levels have Kumagai and Oba's correction (Phys. Rev. B 89, 195205), and count from that method's own band edges. Cross-sections follow Alkauskas, Yan and Van de Walle (Phys. Rev. B 90, 075202), on each method's anharmonic curves. All take HSE06's electron–phonon coupling with the bands within 26 meV of the edge, uncorrected for the cell's charge, and a point charge's Sommerfeld factor at HSE06's harmonic mean mass. That analysis is by our own code. There is no spin–orbit coupling, dispersion term, vibrational entropy or narrowing of the gap by vibrations.", "lab_check": {"result": "This kind missed most of the marks that were set before it was compared with measurements. Only its levels passed. The figures are HSE06's, mostly for Si, Ge and GaN, and no gate oxide or silicon nitride was checked.", "levels": "Passed in HSE06 and DD-r²SCAN, and missed in the other two. 55 of 57 were found, and missed by 0.13 eV on average (10% of the gap), and by up to 0.67. DD-r²SCAN's missed by 0.13, HISS's by 0.18 and r²SCAN's by 0.28. Differences within a host missed by 0.14 eV, which is 90% of their mean size, though those over 0.2 eV had the right sign in 93% of pairs. The only three in oxides (Ga₂O₃ and ZnO) were all about 0.4 eV too shallow (34 to 71% of their depth). HSE06's gaps of GaN and AlN are 8% too narrow, and the other hybrids' 5 to 16% too wide. Oxides' gaps may be further off.", "relaxation_energies": "Missed. 20 were too large by 0.17 eV on average (53% of the measured mean), as an offset and not a factor, and the other hybrids' were larger still. In GaN about 0.07 eV of that comes from how the measured ones are defined. Changes within a host were good to 28%, and those over 0.1 eV had the right sign in 96% of pairs. Ten phonon energies were 37% too low, largely as they leave out the ions beyond the cell.", "light": "Missed. All 16 energies were too low, by 0.45 eV on average (17%; DD-r²SCAN's missed by 12% and HISS's by 11%) and by up to 1.3 in ZnO, though changes over 0.2 eV within a host all had the right sign. Ten widths in GaN were within 11% on average, but their order was unreliable.", "cross_sections": "Missed badly. 30 of 44 got a value. The 16 that release under three times their relaxation energy were off by a median factor of 10, and by up to 10⁵. The other 14 were off by a median factor of about 6,000, and by up to 10¹⁰ or more, nearly all too low, as were all 7 at attractive centres.", "barriers": "Missed. The cross-sections' own had a value for only 11, which missed by 0.02 eV on average, or as much as their size. Of the 16 classical barriers on the curves, 8 were under 0.1 eV, and the rest were 0.12 to 2.3 eV. So a high barrier or a small cross-section here doesn't show that the real capture is slow."}, "known_error": "A random sample, of 69 levels of 25 defects, was repeated in HSE06 in a cell about twice as large, at one k-point. In gaps over 2 eV the levels moved by 0.3% of the gap on average, the relaxation energies by 1.5% of their mean and the barriers by 5% of theirs. In narrower gaps those were 1.3%, 7% and 27%, the last mostly in a few cases. Cross-sections typically moved under twofold, but at worst by over 10⁵ (in Ge). By the later, fuller set of those repeats, about one in nine distances between the minima, and one in seven Huang–Rhys factors, moved by 10% or more. Searching 26 crossings in all coordinates changed their barriers by about 20% of their mean, and lowered 5 by over 0.1 eV. In a small cell, VASP's HSE06 repeated 172 sums of the two relaxation energies to 0.3% of their mean in the wider gaps, and to 0.5% in the narrower. In one more it ended in another electronic state, and was 55% higher. A barrier that rests on an extended curve is rough. Searching 47 defects again, with three times the random moves, found a state that was over 0.1 eV lower at 5 of their 154 stable charges (3%), all in oxides.", "definitions": "Q is the mass-weighted distance along the straight line from the higher charge's minimum (x = 0) to the lower's (x = 1). A charge's relaxation energy is its energy at the other's structure above its own minimum. Its phonon energy is from the cell's curvature along Q about that minimum, and its Huang–Rhys factor counts the phonons in its relaxation. A barrier on the curves is the least classical energy at which the two states meet, with the carrier at its band's edge. Tunnelling or a crossing off the line can make a real activation energy far lower, and a repulsive centre's field adds to it. Marcus's is (released − λ)²/4λ, for the mean relaxation energy λ, where the two are within twofold. A capture is inverted if it releases more than the final charge's relaxation energy. Light's energies are vertical ones, between the level and that band's edge. They're given where they lie in the gap and both charges keep the carrier on the defect, and don't show that it glows. A width is at half height, for a Gaussian. It takes one vibration along the line for all those in the cell, and so is narrower than they would give wherever soft and stiff ones both take part. A cross-section is for direct capture by many phonons alone, into one final structure, and is the coefficient over √(3kT/m), with the density-of-states mass. It leaves out capture through excited or hydrogen-like states, other vibrations, Auger capture and light, so a real one can be far larger. The carrier is taken to be in its band, though many oxides trap holes by themselves. A host's atom between the sites, with an empty site beside it, has sometimes just swung aside by about 1 Å, with its bonds whole. A small v is a vacancy.", "notes_with_values_in_HSE06_unless_they_name_another_method": ["Some of these results are doubtful; see the notes after them."], "band_gap_eV": {"HSE06": 1.09, "DD-r²SCAN": 1.1, "HISS": 1.35, "r²SCAN": 0.77}, "level_above_valence_band_eV": {"HSE06": 0.14, "DD-r²SCAN": 0.11, "HISS": 0.13, "r²SCAN": 0.05}, "distance_between_the_minima_u½Å": {"HSE06": 10.17, "DD-r²SCAN": 9.43, "HISS": 8.52, "r²SCAN": 9.53}, "longest_move_of_an_atom_Å": {"HSE06": 0.73, "DD-r²SCAN": 0.69, "HISS": 0.62, "r²SCAN": 0.7}, "states": [{"charge": 1, "net_spin_μB": 0, "structure_in_HSE06": "One Y lies 0.91 Å from a 4-fold site of Si, with 4 Ge at 2.71 to 2.86 Å and 4 Si at 3.41 Å.", "relaxation_is_a_rough_one_from_an_extended_curve_in": "HISS", "relaxation_energy_eV": {"HSE06": 0.35, "DD-r²SCAN": 0.32, "HISS": 0.41, "r²SCAN": 0.28}, "phonon_energy_meV": {"HSE06": 9, "DD-r²SCAN": 9, "HISS": 9, "r²SCAN": 9}, "Huang_Rhys_factor": {"HSE06": 40.0, "DD-r²SCAN": 35.0, "HISS": 47.0, "r²SCAN": 32.0}}, {"charge": 0, "net_spin_μB": 1, "structure_in_HSE06": "One Ge lies between the sites, with 3 Si at 2.38 Å and 1 Y at 2.82 Å. One Y lies 0.65 Å from a 4-fold site of Si, with 4 Ge at 2.76 to 2.82 Å and 3 Si at 3.51 to 3.52 Å. A 4-fold site of Ge is empty, 1.07 Å from the Ge and 1.75 Å from the Y. Those two atoms are 2.82 Å apart.", "relaxation_energy_eV": {"HSE06": 0.18, "DD-r²SCAN": 0.15, "HISS": 0.21, "r²SCAN": 0.11}, "phonon_energy_meV": {"HSE06": 7, "DD-r²SCAN": 6, "HISS": 7, "r²SCAN": 6}, "Huang_Rhys_factor": {"HSE06": 27.0, "DD-r²SCAN": 24.0, "HISS": 29.0, "r²SCAN": 20.0}}], "electron_capture": {"reaction": "Y_Si(+1) + e⁻ → Y_Si(0)", "centre": "attractive", "energy_released_eV": {"HSE06": 0.96, "DD-r²SCAN": 0.98, "HISS": 1.22, "r²SCAN": 0.72}, "barrier_on_the_curves_eV": {"HSE06": "not found, as the level stops moving", "DD-r²SCAN": "not found, as the level stops moving", "HISS": "not found, as the level stops moving", "r²SCAN": "not found, as the level stops moving"}, "Marcus's_barrier_eV": {"HSE06": 0.46, "HISS": 0.67}, "emitted_light_eV": {"HSE06": 0.78, "DD-r²SCAN": 0.83, "HISS": 1.01, "r²SCAN": 0.61}, "its_width_at_0_K_eV": {"HSE06": 0.03, "DD-r²SCAN": 0.04, "HISS": 0.04, "r²SCAN": 0.04}, "no_cross_section": "The curves give none."}, "hole_capture": {"reaction": "Y_Si(0) + h⁺ → Y_Si(+1)", "centre": "neutral", "energy_released_eV": {"HSE06": 0.14, "DD-r²SCAN": 0.11, "HISS": 0.13, "r²SCAN": 0.05}, "barrier_on_the_curves_eV": {"HSE06": 0.06, "DD-r²SCAN": 0.05, "HISS": 0.05, "r²SCAN": 0.04}, "Marcus's_barrier_eV": {"HSE06": 0.02, "HISS": 0.02}, "absorbed_light_that_frees_the_carrier_eV": {"HSE06": 0.31, "DD-r²SCAN": 0.26, "HISS": 0.34, "r²SCAN": 0.16}, "direct_multiphonon_cross_section_at_300_K_cm²": {"HSE06": 8e-16, "DD-r²SCAN": 8.1e-16, "HISS": 7.8e-16, "r²SCAN": 5.6e-16}, "its_range_among_the_hybrids_in_decades": 0.0, "in_HSE06": {"coupling_eV_per_u½Å": 0.0051, "coupling_taken_at": "Y_Si(+1)", "Sommerfeld_factor_at_300_K": 1.0, "coefficient_at_300_K_cm³_per_s": 1.4e-08, "cross_section_cm²": {"150 K": 1.9e-16, "450 K": 1.1e-15}, "its_activation_energy_near_300_K_eV": 0.03}}, "agreement_between_methods": {"the_level_lies": {"in the gap's lower half": "HSE06, DD-r²SCAN, HISS and r²SCAN"}, "the_electron's_capture_is": {"inverted": "HSE06, DD-r²SCAN, HISS and r²SCAN"}, "the_hole's_capture_is": {"not inverted": "HSE06, DD-r²SCAN, HISS and r²SCAN"}, "range_of_λ_among_the_hybrids_as_percent_of_its_mean": 27}, "atoms_in_HSE06": {"orbital_that_takes_the_carrier": "By Löwdin's projections at x = 0.43 and one k-point, which can make like atoms differ, it has 28% on Ge2 (mostly p), 15% on Ge1 (mostly p) and 6% on Y1 (mostly d), and 13% on the half of the atoms that is furthest from the defect.", "bonds_and_near_distances_that_change_most_Å_from_+1_to_0": ["Si4–Y1 4.247 → 3.522", "Si2–Y1 3.413 → 4.002", "Si3–Y1 3.413 → 3.998", "Ge2–Y1 2.706 → 2.820", "Si1–Y1 3.412 → 3.516", "Ge4–Y1 2.864 → 2.762"], "columns": "atom | place at x = 0, in Å from the defect's middle | move to x = 1, in Å | moments at x = 0 and 1, in μB", "nearest_atoms": ["Y1 | 0.00 0.00 0.00 | 0.37 0.36 0.52 | 0.00 0.10", "Ge1 | -1.84 -1.84 -0.73 | 0.39 0.39 0.23 | 0.00 0.01", "Ge2 | 1.84 1.84 -0.73 | 0.15 0.15 -0.36 | 0.00 0.35", "Ge3 | -1.31 1.31 2.18 | -0.13 0.09 0.16 | 0.00 0.01", "Ge4 | 1.31 -1.31 2.18 | 0.09 -0.13 0.16 | 0.00 0.01", "Si1 | 0.00 2.85 -1.88 | -0.07 -0.01 -0.05 | 0.00 0.03", "Si2 | -2.85 0.00 -1.88 | 0.04 -0.05 0.01 | 0.00 0.00", "Si3 | 0.00 -2.85 -1.88 | -0.05 0.04 0.01 | 0.00 0.00", "Si4 | 2.91 2.91 1.03 | -0.08 -0.08 -0.06 | 0.00 0.03"]}, "curves_in_HSE06": {"columns": "x | Q in u½Å | the cell's energy in eV above its own minimum, of Y_Si(+1) | of Y_Si(0). Brackets mark a point that the curve leaves out, as one charge's electrons are changing their state there or before it, and a dash one that wasn't obtained.", "points": ["-1.39 | -14.13 | 2.572 | –", "-1.04 | -10.58 | 1.405 | (1.370)", "-0.72 | -7.29 | 0.627 | 0.700", "-0.41 | -4.14 | 0.186 | 0.366", "0.00 | 0.00 | 0.000 | 0.177", "0.14 | 1.45 | 0.018 | 0.138", "0.29 | 2.90 | 0.065 | 0.106", "0.43 | 4.36 | 0.132 | 0.079", "0.57 | 5.81 | 0.203 | 0.053", "0.71 | 7.26 | 0.268 | 0.029", "0.86 | 8.71 | 0.316 | 0.009", "1.00 | 10.17 | 0.346 | 0.000", "1.41 | 14.32 | 0.475 | 0.130", "1.82 | 18.48 | (0.998) | 0.689", "2.10 | 21.35 | (1.665) | 1.416", "2.43 | 24.68 | – | 2.548"]}, "host_crystal": {"primitive_cell_Å": ["2.7734 -2.7734 0.0000", "-2.7734 0.0000 -2.7734", "2.7734 2.7734 0.0000"], "supercell_matrix": [[3, 6, 3], [3, 0, 3], [3, 0, -3]], "nearest_image_Å": 16.6, "means_over_directions_in_HSE06": {"optical_permittivity": 12.37, "static_permittivity": 12.4}, "masses_of_one_band_and_valley_in_HSE06": {"electron": {"density_of_states": 0.33, "harmonic_mean": 0.26}, "hole": {"density_of_states": 0.46, "harmonic_mean": 0.16}}}, "notes_on_the_results": {"notes_with_values_in_HSE06_unless_they_name_another_method": ["At the other charge's structure Y_Si(+1) has a lower electronic state than the one whose values are given: by 0.05 eV in DD-r²SCAN (net spin 0 μB).", "In HSE06, DD-r²SCAN, HISS and r²SCAN the level stops moving along the line before it reaches the conduction band. An excited state, which an extended curve may follow, or other motions could still take it there, so this doesn't show that electrons are captured slowly.", "In HSE06, DD-r²SCAN, HISS and r²SCAN an atom moves by over 0.6 Å, so one straight vibration describes the change only roughly.", "In DD-r²SCAN the curves leave out one or more points at or between the minima, from where the energy or slope breaks from their trend, so barriers beyond that are less sure."]}, "run_times": ["HSE06 relaxation and search for lower electronic states in our DFT code, 3 runs (216 atoms): 33 to 75 s each on one H100.", "HSE06 in our DFT code: both charges' relaxations, the points of both curves, and the searches for lower electronic states (216 atoms): 493 s on one H100.", "HSE06 relaxation of the perfect supercell, and band edges in the primitive cell, in our DFT code (216 atoms): 20 s on one H200.", "HSE06 electron–phonon couplings with the band edges in our DFT code (216 atoms): 316 s on one H100.", "DD-r²SCAN in our DFT code: both charges' relaxations, the points of both curves, and the searches for lower electronic states (216 atoms): 696 s on one H100.", "DD-r²SCAN relaxation of the perfect supercell, and band edges in the primitive cell, in our DFT code (216 atoms): 28 s on one H200.", "HISS in our DFT code: both charges' relaxations, the points of both curves, and the searches for lower electronic states (216 atoms): 631 s on one H100.", "HISS relaxation of the perfect supercell, and band edges in the primitive cell, in our DFT code (216 atoms): 24 s on one H200.", "r²SCAN in our DFT code: both charges' relaxations, the points of both curves, and the searches for lower electronic states (216 atoms): 4,806 s on 32 vCPUs (AMD EPYC).", "r²SCAN relaxation of the perfect supercell, and band edges in the primitive cell, in our DFT code (216 atoms): 45 s on 32 vCPUs (AMD EPYC)."]}